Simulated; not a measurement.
{"formula": "SbP2O7", "space_group": "P2_1/c", "property": "band gap under pressure", "method": {"name": "r²SCAN, from cells of slightly less and more volume with the shape and atoms relaxed, at 0 K", "program": "dft", "known_error": "In our tests of r²SCAN on nine mostly stiff crystals without moments, the gap's dE/d ln V was on average 1.0 eV from the measured one and its dE/dP 7 meV per GPa, though a soft crystal's error per GPa can be many times that."}, "notes": ["The slopes leave out spin–orbit coupling, which can change them.", "The remaining notes are on the crystal's structure and ground state.", "The gap in r²SCAN is typically 20 to 30% too narrow, by our tests."], "caution": "The crystal's structure or ground state is in some doubt; see the notes after the results.", "structure": {"cell": {"a": 8.114, "b": 15.854, "c": 8.277, "beta": 90.04}, "sites": [["Sb", "4e", 0.1302, 0.1288, 0.4875], ["Sb", "4e", 0.3481, 0.6322, 0.5379], ["P", "4e", 0.0428, 0.1702, 0.8859], ["P", "4e", 0.2471, 0.5898, 0.1524], ["P", "4e", 0.2826, 0.0732, 0.0675], ["P", "4e", 0.4649, 0.6704, 0.9145], ["O", "4e", 0.0168, 0.1609, 0.7063], ["O", "4e", 0.1224, 0.6726, 0.522], ["O", "4e", 0.1275, 0.6601, 0.1179], ["O", "4e", 0.1277, 0.0864, 0.9509], ["O", "4e", 0.1505, 0.2428, 0.939], ["O", "4e", 0.1795, 0.5032, 0.1421], ["O", "4e", 0.2662, 0.5215, 0.6111], ["O", "4e", 0.2801, 0.1289, 0.21], ["O", "4e", 0.3465, 0.6051, 0.3114], ["O", "4e", 0.3566, 0.1553, 0.6193], ["O", "4e", 0.3547, 0.6671, 0.7637], ["O", "4e", 0.4003, 0.5972, 0.0263], ["O", "4e", 0.4295, 0.085, 0.9494], ["O", "4e", 0.4366, 0.7454, 0.4996]], "relaxed_in": "r²SCAN", "starting_structure": "a measured one from the Crystallography Open Database"}, "values": {"gap_slope_with_pressure_meV_per_GPa": 79.8, "gap_slope_with_log_volume_eV": -3.79, "least_direct_gap_slope_with_log_volume_eV": -4.32, "hydrostatic_bulk_modulus_GPa": 47.5}, "ground_state": {"method": "r²SCAN", "program": "dft", "energy_above_hull_meV_per_atom": 0, "band_gap_eV": 3.31, "band_gap_with_spin_orbit_eV": 3.31, "magnetic_order": "none"}, "notes_on_the_results": {"notes": ["With 2% less and more volume (steps of 0.02 in ln V), and the shape and atoms relaxed, the pressure changes by +0.99 and −0.91 GPa, which is a bulk modulus of 47.5 GPa. Each 1% of volume changes a by 0.26%, b by 0.46% and c by 0.28%, and the angles too.", "The r²SCAN gap changes by +75 meV when squeezed and by −77 meV when stretched, so dE/d ln V is −3.79 eV and dE/dP is 79.8 meV per GPa.", "The least direct gap changes by +85 meV when squeezed and by −88 meV when stretched, so its dE/d ln V is −4.32 eV and its dE/dP is 91.0 meV per GPa.", "The remaining notes are on the crystal's structure and ground state.", "The crystal's relaxation moved far from the starting structure."]}, "run_times": {"this_property": ["r²SCAN relaxation in a fixed cell, 9 runs (80 atoms, 48 k-points): from 2.2 min (8 steps) to 4.4 min (10 steps) on 16 vCPUs (AMD EPYC), summing to 28 min.", "r²SCAN single point with band energies, 3 runs (80 atoms, 8 k-points): from 38 s (bands at 21 k-points) to 45 s (bands at 41 k-points) on 16 vCPUs (AMD EPYC), summing to 2.1 min.", "Together these used 8.0 vCPU-hours."]}}